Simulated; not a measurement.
{"formula": "BaSrSn2Se4", "space_group": "P2/m", "property": "large polarons", "method": {"name": "r²SCAN+rVV10, by Fröhlich's model and Feynman's solution of it, from the band masses, the Born charges and the vibrations at Γ, with the response to a field in r²SCAN", "program": "dft", "known_error": "In our tests on six simple semiconductors and halides, the electrons' coupling lay within 20% of the value that follows from measurements in five (listed by Devreese, arXiv:cond-mat/0004497) and was half of it in CuCl (whose measured phonon we took from memory), and holes, edges of d or f bands and compounds of Pb, Bi or Po weren't tested."}, "notes": ["The values leave out spin–orbit coupling.", "The remaining notes are on the crystal's structure and ground state.", "The gap in r²SCAN+rVV10 is typically 20 to 30% too narrow, by our tests."], "caution": "Some of these results are doubtful; see the notes after them.", "values": {"electron_frohlich_coupling": null, "electron_polaron_binding_meV": null, "electron_polaron_mass_m_e": null, "hole_frohlich_coupling": null, "hole_polaron_binding_meV": null, "hole_polaron_mass_m_e": null, "mean_longitudinal_polar_phonon_meV": null}, "structure": {"cell": {"a": 7.642, "b": 4.406, "c": 7.652, "beta": 109.38}, "sites": [["Ba", "1a", 0, 0, 0], ["Sr", "1e", 0.5, 0.5, 0], ["Sn", "1f", 0, 0.5, 0.5], ["Sn", "1g", 0.5, 0, 0.5], ["Se", "2m", 0.2537, 0, 0.74], ["Se", "2n", 0.2622, 0.5, 0.2644]], "relaxed_in": "r²SCAN+rVV10", "starting_structure": "a calculated one from the Alexandria database"}, "ground_state": {"method": "r²SCAN+rVV10", "program": "dft", "energy_above_hull_meV_per_atom": 104, "magnetic_order": "none"}, "notes_on_the_results": {"notes": ["A vibration at Γ is imaginary, at 30i cm⁻¹, so the crystal would distort. That vibration's kinetic energy is 49% Sn and 36% Se. The model can't be solved with that vibration. ε∞, which doesn't depend on the vibrations, is 8.42."]}, "run_times": {"this_property": ["r²SCAN+rVV10 finite-difference Γ-point phonons with their ground state (8 atoms, 96 k-points): 2.4 min on 16 vCPUs (Intel Xeon).", "r²SCAN DFPT permittivity and Born charges with their ground state (8 atoms, 96 k-points, further k-points of its own for the field's response): 42 s on 16 vCPUs (Intel Xeon).", "r²SCAN+rVV10 single point with band energies (8 atoms, 36 k-points, bands at 105 k-points): 14 s on 16 vCPUs (Intel Xeon).", "r²SCAN+rVV10 single point with band energies, 3 runs (8 atoms, 36 k-points): from 31 s (bands at 47 k-points) to 36 s (bands at 64 k-points) on 4 vCPUs (Intel Xeon), summing to 1.7 min.", "Together these used 60 vCPU-minutes."]}}